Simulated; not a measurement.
{"formula": "Sr4CaAl9", "space_group": "R-3m", "property": "optical response and colour of a metal", "method": {"name": "r²SCAN", "program": "dft", "known_error": "In our tests on 21 metals, its reflectance near 633 nm missed the measured one by 4 percentage points in the median, but by 19 to 28 in copper, TiN and AuAl₂, and in an earlier test by 38 in VN."}, "notes": ["The spectrum is that of independent particles, without local fields or spin–orbit coupling. The free electrons' damping isn't calculated, but taken as 0.1 eV. The transitions between bands are smeared by 0.1 eV, and their lifetimes, which would smooth peaks and dips, are left out.", "A reflectance is a flat surface's at normal incidence, and the colour is that of its mirror reflection in daylight. They and ε are means over polarisations. The film is free-standing and has that mean ε, and the sunlight is AM1.5G. The sphere is far smaller than the wavelength, and a value for a range is a mean over photon energy. The dip is the lowest clear local minimum from 390 to 750 nm, and its place is only rough.", "The lowest plasmon is taken as the first energy at which ε₁ rises through zero with an ε₂ under 2, or under 5 if that zero is sharp. The strongest peak of energy loss can lie far higher. Over 8 eV ε₁ often grazes zero, so the plasmon can be many eV wide, and another zero could have counted. Its energy hasn't been tested against measurement."], "structure": {"cell": {"a": 5.819, "c": 35.568}, "sites": [["Sr", "6c", 0, 0, 0.1837], ["Sr", "6c", 0, 0, 0.2843], ["Ca", "3a", 0, 0, 0], ["Al", "3b", 0, 0, 0.5], ["Al", "6c", 0, 0, 0.3755], ["Al", "18h", 0.1635, 0.8365, 0.1006]], "relaxed_in": "r²SCAN", "starting_structure": "a calculated one, made by putting other elements into a structure from the Materials Project or the Crystallography Open Database and relaxing it with the learned potential PET-OMat"}, "values": {"unscreened_plasma_energy_of_free_electrons_eV": 3.23, "least_unscreened_plasma_energy_over_polarisations_eV": 1.69, "polarisation_of_plasmon_and_onset": "across c", "lowest_plasmon_eV": 12.17, "interband_onset_eV": null, "reflectance_percent": {"450 nm": 59, "550 nm": 57, "633 nm": 54, "650 nm": 54}, "permittivity_at_633_nm": {"ε1": 0.68, "ε2": 21}, "dip_in_reflectance": {"wavelength_nm": 610, "reflectance_percent": 54}, "interband_ε2": {"0.5 eV": 35, "0.75 eV": 40, "1 eV": 37, "1.25 eV": 32, "1.5 eV": 21, "2 eV": 21, "3 eV": 14, "5 eV": 4.8}, "colour_CIELAB": {"L*": 80, "a*": -2, "b*": -3, "C*": 3}, "sunlight_absorbed_by_an_opaque_piece_percent": 41, "daylight_through_a_10_nm_film_percent": 20, "width_of_hyperbolic_range_eV": 0.06, "absorption_of_a_small_sphere_in_water_um2_per_um3": {"400 to 700 nm": 14, "700 to 1350 nm": 5.6}, "mean_interband_ε2_from_800_to_2500_nm": 33}, "ground_state": {"method": "r²SCAN", "program": "dft", "energy_above_hull_meV_per_atom": 28, "magnetic_order": "none"}, "notes_on_the_results": {"notes": ["The free electrons' plasma energy is 3.23 eV (3.8 across c and 1.7 along c). The plasmon is given for light polarised across c, where the crystal conducts best. That polarisation's ε₁ first rises through zero at 1.53 eV, but with an ε₂ of 20 that is too damped to count as a plasmon. The lowest zero that is sharp, or has little loss, is the plasmon at 12.17 eV.", "For light polarised across c, the ε₂ of the transitions between bands is already over 1 at 0.3 eV, the lowest energy that is looked at, so no onset is given. A clear window, in which it stays under 1 just above the plasmon, is looked for only where the plasmon lies under 5 eV.", "The absorption of a small sphere of it in water has no strong, clear peak between 0.5 and 5 eV, but rises to 96 μm² per μm³ by 5 eV. The sphere's plasmon needs ε₁ near −3.5 and a small ε₂.", "From 0.45 eV to 0.51 eV the crystal is hyperbolic: ε₁ is negative for one polarisation and positive for another, and in both larger in size than ε₂. The loss matters least at 0.48 eV, where ε is −58 + 51i across c and 37 + 33i along c. Its lower end is set by the positive ε₁, and just beyond it ε is 33 + 33i along c. Its upper end is set by the negative ε₁, and just beyond it ε is −44 + 44i across c."]}, "run_times": {"this_property": ["r²SCAN single point with independent-particle optics (14 atoms, 242 k-points, 121-point k-mesh for the optics, 162 bands, k·p interpolation between the k-points): 1.8 min on 4 vCPUs (AMD EPYC)."]}}